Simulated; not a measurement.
{"formula": "Ti4Sb2N", "space_group": "I4/mmm", "property": "magnetic moments under pressure", "method": {"name": "r²SCAN, from cells of slightly less and more volume with the shape and atoms relaxed, at 0 K", "program": "dft", "known_error": "In our tests of r²SCAN on three strongly magnetic metals, the net moment's fall with pressure was within 12% of the measured one in two of them, but three times too small in YFe₂, and in 29 crystals whose d ln m/d ln V was 1 or more, another meta-GGA found no magnetic order in half, and typically differed by a factor of two in the rest."}, "notes": ["The values leave out spin–orbit coupling.", "The remaining notes are on the crystal's structure and ground state.", "r²SCAN can give a metal moments that are too large, or that the real one lacks, and can choose the wrong order."], "caution": "Some of these results are doubtful; see the notes after them.", "structure": {"cell": {"a": 4.15, "c": 14.021}, "sites": [["Ti", "4c", 0, 0.5, 0], ["Ti", "4e", 0, 0, 0.1493], ["Sb", "4e", 0, 0, 0.3532], ["N", "2a", 0, 0, 0]], "relaxed_in": "r²SCAN", "starting_structure": "a calculated one from the Alexandria database"}, "values": {"log_moment_slope_with_log_volume": null, "hydrostatic_bulk_modulus_GPa": null}, "ground_state": {"method": "r²SCAN", "program": "dft", "energy_above_hull_meV_per_atom": 59, "magnetic_order": "ferrimagnetic", "kind_of_order_is_decided_in_this_method": false}, "notes_on_the_results": {"notes": ["Under pressure the cell's shape doesn't follow smoothly, so the numbers that follow may be far off, and don't count as results. With 2% less and more volume (steps of 0.02 in ln V), and the shape and atoms relaxed, in the same magnetic order, the pressure changes by +2.35 and −2.10 GPa, which is a bulk modulus of 111 GPa. Each 1% of volume changes a by 0.35% and c by 0.30%. The integral of the spin density's size, which is 0.42 μB per atom, changes by −3.82% when squeezed and by +3.20% when stretched, so d ln m/d ln V is 1.75. The net moment changes by +0.005 and −0.008 μB per formula unit.", "Its elastic constants didn't settle whether the structure is mechanically stable, and these results are for it with its symmetry kept.", "The remaining notes are on the crystal's structure and ground state.", "The magnetic order is undecided, since the runs disagree on how the lowest states rank."]}, "run_times": {"this_property": ["r²SCAN relaxation in a fixed cell, 8 runs (14 atoms, 420 k-points, spin-polarised): from 83 s (3 steps) to 2.3 min (4 steps) on 16 vCPUs (Intel Xeon), summing to 14 min."]}}